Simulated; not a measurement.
{"material": "amorphous SiO₂/largely crystalline HfO₂ with an oxide layer of Pb", "family": "dipole layers between amorphous silica and largely crystalline hafnia", "design": {"dopant": "Pb", "codopant": null, "share": 50}, "added_cations_1e14_per_cm2": {"Pb": 7.26}, "method": "Learned potentials made this structure. NEP89 quenched the two films, and PET-MAD relaxed them, and then, with every mass set to 25 u, melted the middle of the stack at 5000 K, held it at 3200 K for 4.5 ps, cooled it to 1400 K in 9 ps and then to 100 K, and relaxed it. r²SCAN at 500 eV (PAW, Γ point, dipole correction) then relaxed it for up to 12 steps, towards 0.12 eV/Å. Atoms tagged 0 stayed where the potentials put them, and those tagged 2 moved as one body. The undoped stacks' and crystalline oxides' values were calculated beforehand in the DFT code, with the same PAW files. A threshold shift is the vacuum step of a blank, which is the same stack with a layer of HfO₂, less this stack's.", "check_against_measurements": "This method missed its check: for six elements, differences between mean shifts were 0.32 V off, where 0.25 was allowed and predicting no change gives 0.44. That supports a large change's direction, and not its size. The other quantities are unchecked. No measured shift was compared for Pb.", "limits": "There is no silicon channel, gate metal or fixed charge, and the layer was put at the interface by hand. The potentials have no explicit long-range electrostatics. PET-MAD's energies favour large dipoles more than r²SCAN's do, so it probably exaggerates differences between layers. The slab's free faces can set its gap. The melt's height is fixed by an assumed volume for each oxide, which the added thickness mostly repeats.", "note": "This is one small glass. Its step scatters from glass to glass by 0.6 to 1.2 V, depending on the layer, so only the mean of many is a prediction. A state's shares are as the DFT code divides it among the atoms, and another division would give other shares.", "zero_of_the_shifts": "The blank only adds HfO₂ to HfO₂, which should shift nothing, yet its vacuum step lies 0.26 ± 0.05 V from that of the stack with no layer, for an unknown cause. So the zero of these shifts is unsure by about that much, and those from the blank were mostly more negative than the measured ones.", "threshold_shift_of_all_cells_V": {"mean": -0.876, "standard_error": 0.071, "cells": 128, "mean_from_the_stack_with_no_layer": -0.611}, "r2SCAN": {"vacuum_step_hafnia_less_silica_eV": -0.126, "slab_gap_eV": 2.765, "highest_filled_state_shares": {"O": 0.74, "Si": 0.0, "Hf": 0.06, "Pb": 0.2}, "lowest_empty_state_shares": {"O": 0.36, "Si": 0.02, "Hf": 0.02, "Pb": 0.61}, "threshold_shift_V": -1.519, "largest_force_left_eV_per_angstrom": 0.096, "dopants": {"Pb": {"effective_coordination_number": 4.12, "oxygen_bond_angstrom": 2.423, "share_of_its_oxygens_on_Si": 0.5, "share_of_its_oxygens_on_Hf": 0.75}}, "Si_O_Si_bridges": 42, "oxygens_on_one_Si": 12, "O_O_bonds": 0}, "structure_from_the_learned_potentials": {"cell_angstrom": [10.5, 10.5, 30.0], "elements": "O O O O O O Si Si Si O O O Si O Si Si Si Si O O O O O Si O O O Si O O Si O O O Si O O O Si O O Si O O O O O Si Si O Si O O O O O Si O O Si O Si O Si Si Si O O Si O O O O Hf Hf O Hf Hf O O Hf O O O Hf O O O O O O O Hf O Hf O O O O O Hf Hf O O O Hf Hf Hf O Hf O Hf O O O Hf O Hf O O O O O Hf O O O O O Hf O O Hf O Hf O O O Hf O O Hf Hf O Pb O Pb O Pb O O O Pb Pb O Pb O Pb Pb O", "tags": "1100110000001101000110000111010110110110110000010000101110000101010101111222211212222121212221212122212221121111211212122121111222121111111122121111111111111111", "positions_angstrom": [[0.898, 4.718, 10.875], [3.346, 5.546, 10.906], [2.245, 6.961, 6.147], [9.739, 0.756, 5.36], [6.907, 0.681, 13.973], [6.098, 1.475, 16.83], [4.377, 3.445, 6.928], [8.325, 4.834, 6.709], [2.793, 5.748, 7.075], [3.972, 4.904, 6.296], [1.731, 2.239, 8.998], [9.006, 8.667, 5.688], [5.426, 7.386, 14.078], [4.999, 8.647, 13.088], [6.05, 4.673, 8.936], [7.671, 1.819, 13.155], [5.438, 9.182, 6.765], [8.047, 7.608, 6.485], [8.058, 1.578, 7.131], [0.276, 9.546, 12.7], [4.169, 7.911, 10.551], [2.16, 9.079, 7.898], [0.265, 2.458, 6.937], [9.608, 6.411, 8.72], [4.755, 3.789, 8.489], [6.86, 3.814, 10.066], [2.81, 9.473, 11.943], [1.274, 9.92, 11.521], [3.973, 8.956, 6.089], [9.026, 4.043, 11.592], [6.451, 1.424, 7.009], [7.943, 1.67, 11.527], [2.146, 4.528, 13.113], [10.213, 9.863, 7.567], [10.008, 5.328, 11.47], [1.494, 1.022, 11.288], [1.187, 9.284, 5.49], [5.611, 6.05, 9.595], [9.379, 8.472, 16.669], [9.506, 5.06, 7.821], [9.355, 6.233, 10.292], [2.372, 4.42, 11.511], [5.422, 9.258, 8.408], [1.712, 4.614, 7.547], [3.032, 2.526, 6.815], [6.487, 8.022, 6.358], [5.645, 2.652, 6.297], [4.068, 6.505, 9.833], [9.346, 2.083, 6.271], [3.34, 6.514, 8.388], [2.411, 8.58, 6.362], [6.914, 4.845, 7.556], [5.429, 7.782, 15.677], [8.411, 7.38, 8.094], [0.724, 9.374, 10.073], [9.004, 1.974, 14.103], [2.536, 1.72, 10.263], [0.404, 7.352, 8.491], [8.251, 6.157, 5.772], [1.647, 2.975, 7.569], [6.047, 0.08, 6.205], [4.357, 9.058, 11.658], [5.942, 1.275, 8.542], [7.637, 3.293, 11.342], [10.173, 9.781, 5.946], [5.124, 0.093, 9.354], [8.738, 3.546, 5.787], [3.64, 0.731, 9.604], [0.667, 8.96, 8.511], [3.063, 3.003, 11.109], [5.398, 10.11, 10.912], [0.215, 7.562, 16.314], [7.434, 3.112, 19.111], [2.07, 4.43, 23.107], [9.067, 4.424, 23.113], [0.318, 0.289, 22.816], [0.324, 7.014, 24.209], [7.296, 5.277, 19.966], [3.755, 9.43, 18.816], [7.322, 5.539, 22.829], [7.161, 2.035, 20.767], [7.322, 0.29, 22.822], [5.573, 5.87, 24.64], [0.303, 3.01, 22.625], [3.82, 1.761, 24.208], [2.288, 5.54, 15.748], [2.068, 0.621, 24.626], [7.5, 0.403, 19.506], [5.567, 3.058, 24.593], [2.667, 1.687, 20.054], [2.079, 8.314, 24.572], [3.838, 8.263, 22.62], [0.315, 1.762, 24.208], [10.455, 4.11, 16.141], [3.828, 7.016, 24.208], [4.287, 6.255, 13.813], [9.074, 8.311, 24.586], [2.093, 9.546, 21.036], [2.074, 5.874, 24.632], [2.062, 3.06, 24.575], [5.574, 9.675, 23.104], [6.47, 6.799, 17.236], [9.07, 0.616, 24.633], [3.823, 0.29, 22.814], [5.578, 8.312, 24.583], [9.311, 3.455, 17.644], [7.826, 1.131, 15.878], [5.573, 4.425, 23.116], [5.773, 4.233, 20.983], [3.874, 3.201, 20.367], [8.101, 7.082, 20.126], [3.686, 0.028, 20.434], [5.565, 0.615, 24.631], [9.15, 9.498, 20.819], [6.934, 6.958, 13.65], [7.318, 1.762, 24.215], [5.204, 1.594, 20.663], [9.069, 9.675, 23.106], [10.493, 4.801, 18.721], [9.077, 5.868, 24.637], [3.828, 3.011, 22.627], [5.535, 9.458, 20.988], [3.826, 5.538, 22.824], [9.5, 0.492, 19.272], [9.091, 1.298, 17.384], [7.736, 5.1, 17.935], [8.912, 9.658, 15.58], [9.061, 3.059, 24.591], [7.316, 3.008, 22.63], [2.072, 9.679, 23.1], [8.246, 7.302, 16.486], [0.32, 5.536, 22.823], [7.198, 8.908, 20.053], [2.077, 4.22, 20.928], [0.218, 3.427, 20.48], [9.031, 4.467, 20.977], [5.719, 6.254, 19.056], [7.847, 3.153, 16.163], [1.006, 5.918, 17.218], [9.232, 1.78, 20.85], [0.318, 8.261, 22.623], [7.326, 7.015, 24.215], [6.148, 3.46, 17.466], [7.328, 8.26, 22.625], [8.643, 9.057, 13.271], [2.14, 6.724, 18.486], [3.671, 7.255, 19.972], [6.927, 3.32, 12.876], [4.005, 4.355, 14.892], [4.469, 3.506, 18.495], [9.57, 9.147, 18.156], [0.123, 2.271, 18.867], [1.848, 6.818, 13.901], [10.496, 7.675, 20.394], [6.449, 8.683, 18.158], [8.199, 5.33, 14.476], [10.059, 6.06, 12.9], [4.788, 9.856, 16.939], [0.648, 2.828, 14.462], [5.734, 5.065, 16.268]]}, "structure_after_r2SCAN": {"cell_angstrom": [10.5, 10.5, 30.0], "elements": "O O O O O O Si Si Si O O O Si O Si Si Si Si O O O O O Si O O O Si O O Si O O O Si O O O Si O O Si O O O O O Si Si O Si O O O O O Si O O Si O Si O Si Si Si O O Si O O O O Hf Hf O Hf Hf O O Hf O O O Hf O O O O O O O Hf O Hf O O O O O Hf Hf O O O Hf Hf Hf O Hf O Hf O O O Hf O Hf O O O O O Hf O O O O O Hf O O Hf O Hf O O O Hf O O Hf Hf O Pb O Pb O Pb O O O Pb Pb O Pb O Pb Pb O", "tags": "1100110000001101000110000111010110110110110000010000101110000101010101111222211212222121212221212122212221121111211212122121111222121111111122121111111111111111", "positions_angstrom": [[0.877, 4.646, 10.749], [3.266, 5.6, 10.888], [2.245, 6.961, 6.147], [9.739, 0.756, 5.36], [7.347, 0.203, 13.452], [6.439, 1.034, 16.322], [4.377, 3.445, 6.928], [8.325, 4.834, 6.709], [2.793, 5.748, 7.075], [3.972, 4.904, 6.296], [1.731, 2.239, 8.998], [9.006, 8.667, 5.688], [5.618, 7.02, 13.769], [5.153, 8.391, 12.934], [6.05, 4.673, 8.936], [8.007, 1.467, 12.733], [5.438, 9.182, 6.765], [8.047, 7.608, 6.485], [8.058, 1.578, 7.131], [0.44, 9.491, 12.695], [4.143, 7.958, 10.444], [2.16, 9.079, 7.898], [0.265, 2.458, 6.937], [9.608, 6.411, 8.72], [4.755, 3.789, 8.489], [6.928, 3.809, 10.004], [2.953, 9.511, 11.961], [1.405, 9.903, 11.519], [3.973, 8.956, 6.089], [8.998, 4.141, 11.663], [6.451, 1.424, 7.009], [8.317, 1.642, 11.11], [2.086, 4.375, 13.002], [10.213, 9.863, 7.567], [10.062, 5.343, 11.424], [1.582, 1.023, 11.3], [1.187, 9.284, 5.49], [5.594, 6.024, 9.63], [9.624, 8.037, 16.263], [9.506, 5.06, 7.821], [9.351, 6.247, 10.279], [2.352, 4.386, 11.411], [5.422, 9.258, 8.408], [1.712, 4.614, 7.547], [3.032, 2.526, 6.815], [6.487, 8.022, 6.358], [5.645, 2.652, 6.297], [4.056, 6.509, 9.829], [9.346, 2.083, 6.271], [3.34, 6.514, 8.388], [2.411, 8.58, 6.362], [6.914, 4.845, 7.556], [5.622, 7.339, 15.382], [8.411, 7.38, 8.094], [0.804, 9.387, 10.067], [9.311, 1.672, 13.701], [2.582, 1.713, 10.229], [0.404, 7.352, 8.491], [8.251, 6.157, 5.772], [1.647, 2.975, 7.569], [6.047, 0.08, 6.205], [4.458, 9.007, 11.617], [5.942, 1.275, 8.542], [7.763, 3.205, 11.211], [10.173, 9.781, 5.946], [5.149, 0.084, 9.354], [8.738, 3.546, 5.787], [3.66, 0.704, 9.578], [0.667, 8.96, 8.511], [3.142, 3.026, 10.992], [5.473, 10.099, 10.89], [0.486, 7.149, 15.92], [7.74, 2.657, 18.65], [2.37, 3.963, 22.672], [9.367, 3.956, 22.678], [0.618, -0.179, 22.38], [0.623, 6.546, 23.773], [7.584, 4.826, 19.552], [4.062, 8.995, 18.375], [7.621, 5.072, 22.393], [7.462, 1.596, 20.326], [7.621, -0.177, 22.387], [5.872, 5.402, 24.204], [0.602, 2.543, 22.189], [4.119, 1.293, 23.773], [2.679, 5.283, 15.583], [2.368, 0.153, 24.19], [7.8, -0.036, 19.07], [5.866, 2.591, 24.158], [2.985, 1.244, 19.582], [2.378, 7.846, 24.136], [4.137, 7.795, 22.185], [0.614, 1.294, 23.772], [10.799, 3.721, 15.784], [4.128, 6.548, 23.772], [4.464, 5.925, 13.464], [9.374, 7.843, 24.15], [2.424, 9.065, 20.593], [2.374, 5.406, 24.196], [2.361, 2.593, 24.139], [5.873, 9.208, 22.668], [6.721, 6.374, 16.902], [9.37, 0.148, 24.198], [4.122, -0.177, 22.378], [5.878, 7.844, 24.148], [9.643, 2.985, 17.25], [8.189, 0.706, 15.414], [5.872, 3.957, 22.681], [6.084, 3.746, 20.546], [4.185, 2.751, 19.925], [8.367, 6.639, 19.664], [3.993, -0.408, 19.991], [5.864, 0.148, 24.196], [9.445, 9.056, 20.395], [7.095, 6.571, 13.304], [7.617, 1.294, 23.78], [5.508, 1.14, 20.234], [9.369, 9.207, 22.671], [10.772, 4.336, 18.36], [9.376, 5.401, 24.202], [4.127, 2.544, 22.192], [5.823, 9.0, 20.546], [4.125, 5.07, 22.388], [9.806, 0.034, 18.854], [9.417, 0.846, 16.95], [8.001, 4.688, 17.531], [9.147, 9.209, 15.186], [9.36, 2.591, 24.156], [7.615, 2.541, 22.195], [2.371, 9.212, 22.665], [8.503, 6.853, 16.07], [0.619, 5.069, 22.387], [7.499, 8.479, 19.631], [2.387, 3.756, 20.492], [0.522, 2.966, 20.065], [9.306, 4.001, 20.547], [5.974, 5.82, 18.684], [8.198, 2.735, 15.776], [1.264, 5.521, 16.92], [9.525, 1.329, 20.415], [0.617, 7.794, 22.187], [7.625, 6.548, 23.78], [6.466, 2.986, 17.019], [7.627, 7.792, 22.19], [8.879, 8.563, 12.881], [2.238, 6.408, 18.261], [3.933, 6.869, 19.662], [7.039, 2.871, 12.673], [4.232, 4.036, 14.561], [4.784, 3.047, 18.04], [9.804, 8.683, 17.749], [0.452, 1.802, 18.455], [2.061, 6.684, 13.843], [10.757, 7.144, 19.987], [6.749, 8.265, 17.739], [8.388, 4.988, 14.311], [10.236, 6.175, 12.778], [5.081, 9.438, 16.51], [0.985, 2.427, 14.095], [6.069, 4.632, 15.823]]}, "run_times": ["melt and quench of 2 cells with the learned potential PET-MAD, 64 runs (160 atoms): 1,930 to 5,071 s each on 4 vCPUs (AMD EPYC, Intel Xeon).", "r²SCAN relaxation, 128 runs (160 atoms): 90 to 915 s each on 16 vCPUs (AMD EPYC, Intel Xeon).", "HSE06 single point, 4 runs (160 atoms): 415 to 471 s each on 16 vCPUs (AMD EPYC)."]}